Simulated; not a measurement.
{"formula": "HfZr3O8", "space_group": "I-42m", "property": "surface energy and band edges", "of": {"face": "(1 1 2)", "terminations": ["2 O, with 2 O at 0.32 Å and HfZr3 at 0.90 Å beneath it as cut", "2 O, with 2 O at 0.31 Å and HfZr3 at 0.90 Å beneath it as cut"]}, "method": {"name": "r²SCAN on a slab, with HSE06 for the band edges that are marked so", "program": "dft", "known_error": "In our tests on ten faces, ionisation energies were on average 0.4 eV off in HSE06 and 0.8 in r²SCAN, and up to 1.1 and 1.7 too low (MgO), and seven faces' affinities 0.3 and 0.4 eV off on average, and up to 0.9 and 1.2; the surface energy is untested."}, "notes": ["The band edges are the crystal's own, and leave out the face's states in the gap, which either side may hold.", "The cut breaks 13.2 Zr–O (2.07 to 2.40 Å) and 4.4 Hf–O (2.06 to 2.39 Å) bonds per nm², for the two new faces together.", "The slab's two sides differ, so its energy and stress are their means, and any pair of numbers is in the order of the terminations.", "The slab is bare and stoichiometric. A learned potential (PET-OMat) chose its cut and starting positions, from which r²SCAN relaxed it, with its middle held. A reconstruction may have been missed.", "The values leave out spin–orbit coupling.", "The remaining notes are on the crystal's structure and ground state.", "The gap in r²SCAN is typically 20 to 30% too narrow, by our tests."], "values": {"mean_surface_energy_J_per_m2": 1.29, "ionisation_energy_eV": [7.53, 7.52], "electron_affinity_eV": [2.81, 2.8], "ionisation_energy_hse06_eV": [8.22, 8.21], "electron_affinity_hse06_eV": [2.39, 2.38], "filled_surface_states_above_valence_top_eV": 0.5, "mean_tensile_surface_stress_averaged_over_directions_N_per_m": 4.9, "outer_atoms_move_out_from_slab_middle_A": [{"O": -0.08}, {"O": -0.07}]}, "structure": {"cell": {"a": 5.084, "c": 10.444}, "sites": [["Hf", "2a", 0, 0, 0], ["Zr", "2b", 0, 0, 0.5], ["Zr", "4d", 0, 0.5, 0.25], ["O", "8i", 0.2487, 0.2487, 0.098], ["O", "8i", 0.2501, 0.2501, 0.8487]], "relaxed_in": "r²SCAN", "starting_structure": "an ordered model of a disordered alloy, made by putting other elements into a structure from the Materials Project or the Crystallography Open Database and relaxing it with the learned potential PET-OMat", "slab": {"atoms": 72, "thickness_A": 17.8, "surface_cell": {"a": 6.34, "b": 7.19, "gamma": 90.0}}}, "ground_state": {"method": "r²SCAN", "program": "dft", "energy_above_hull_meV_per_atom": 32, "magnetic_order": "none"}, "run_times": {"this_property": ["The learned potential PET-OMat, first guess at the structure, which DFT may not use (12 atoms): 11 s on 4 vCPUs (Intel Xeon).", "The learned potential PET-OMat, screening and relaxations of candidate slabs, 3 runs (at most 128 atoms): from 95 s (1 face) to 3.9 min (12 faces) on 16 vCPUs, summing to 7.1 min.", "r²SCAN single point, 8 runs: from 9 s (12 atoms, 80 k-points) to 46 s (48 atoms, 4 k-points, cell with vacuum) on 4 vCPUs, summing to 2.8 min.", "r²SCAN single point, 9 runs (cell with vacuum): from 13 s (36 atoms, 16 k-points) to 60 s (72 atoms, 12 k-points) on 16 vCPUs, summing to 4.7 min.", "r²SCAN relaxation in a fixed cell, 7 runs (cell with vacuum): from 12 s (24 atoms, 16 k-points, 5 steps) to 70 s (60 atoms, 12 k-points, 10 steps) on 16 vCPUs (AMD EPYC), summing to 4.4 min.", "r²SCAN relaxation in a fixed cell (36 atoms, 12 k-points, cell with vacuum, 6 steps): 1.8 min on 4 vCPUs (Intel Xeon Platinum 8488C).", "r²SCAN single point with band energies, 4 runs (cell with vacuum): from 20 s (36 atoms, 16 k-points, bands at 24 k-points) to 70 s (60 atoms, 16 k-points, bands at 29 k-points) on 16 vCPUs (AMD EPYC), summing to 3.6 min.", "r²SCAN single point with band energies (12 atoms, 75 k-points, bands at 1 k-point): 7 s on 4 vCPUs (AMD EPYC).", "HSE06 single point with band energies (12 atoms, 75 k-points, bands at 5 k-points): 20 s on 16 vCPUs (AMD EPYC).", "HSE06 single point, 2 runs (cell with vacuum): 69 s (24 atoms, 9 k-points) and 5.5 min (48 atoms, 4 k-points) on 16 vCPUs (AMD EPYC).", "Together these used 7.5 vCPU-hours.", "These runs were for 4 cuts of its faces together."]}}